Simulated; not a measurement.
{"pair": "Cd–La", "atomic_numbers": [48, 57], "series": ["Short-range repulsion between Cd and another atom", "Short-range repulsion between La and another atom"], "about": "The energy of two neutral atoms as they're pushed together, over that of the separate atoms in the same method. It sets how an ion scatters and slows in plasma etching, sputtering and implantation. Each value is that of the lowest electronic state found with the nuclei at rest. A real collision can be too fast to stay in that state, and can eject electrons, and in a solid the neighbours change the last few eV.", "method": "All-electron calculations in PySCF, spin-unrestricted, with scalar relativity (spin-free X2C), Gaussian nuclei, density fitting and no spin–orbit coupling. The basis is Dyall's uncontracted all-electron triple-zeta one, to which we added even-tempered diffuse functions, and d and f functions in its gaps. It has no counterpoise correction. Of the functionals, r²SCAN is the main one, and only ωB97M-V has a term for dispersion.", "search": "At each distance r²SCAN searched the spins and the numbers of filled σ, π, δ and φ orbitals, in the like double-zeta basis, with real orbitals and the symmetry C2v. It moved one electron at a time, tried the neighbouring distances' configurations and orbitals, and tried opposite spins on the two atoms. The other methods ranked up to twelve of its configurations within 2 eV of its lowest, in that basis. Its own lowest few and each of theirs were then run in the triple-zeta basis, where each method gives its lowest. They all start from r²SCAN's orbitals, so they can miss a state that it puts higher or lacks, as where Hartree–Fock would part the two spins further, or slide into another of the same symmetry. No solution's stability was tested, so one may be a saddle point, and too high. For each free atom, up to eight within 2 eV were run in every method. A d-block atom was also run from every high-spin filling of its s and d orbitals, and of their hybrids. Under about 100 eV, Hartree–Fock then made a like search of its own for the pair, and gives the lower of its two results. MP2 and CCSD(T) weren't run on that search's states.", "correlated_methods": "CCSD(T) is unrestricted MP2 in the triple-zeta basis, plus the difference between CCSD(T) and MP2 in the double-zeta one, without its highest empty orbitals. For the pair it's the lowest over the configurations that are lowest in r²SCAN, ωB97M-V or MP2. A run with an amplitude over 0.6 has broken down, and isn't counted, for the pair or for an atom. CCSD(T) also needs the same Hartree–Fock determinant in both bases. So under 100 eV it isn't given where a jump in the difference between their MP2 correlation energies suggests otherwise, as at about 0.2% of points. MP2 and CCSD(T) correlate the outer 23 of the 105 electrons, and are given only at distances where a gap still lies between those and the rest. In MP2 tests of four heavy pairs that freeze shallow shells, that raised the repulsion by up to 4% at 20 to 110 eV, and by up to 16% at a few eV.", "formulas": "ZBL, Kr–C and Molière aren't calculations of this pair. They're the general screened Coulomb formulas that simulators of sputtering and implantation use, with the last two on Firsov's screening length, as in SDTrimSP's manual (Mutzke et al., report IPP 2019-02).", "numerical_checks": "A sample of 89 pairs was searched again, about twice as widely. Atoms with open d shells are the hardest to search, and there is one such atom in 39 of those pairs, and two in 14. Of the sample's 1845 distances, the second search was over 0.05 eV lower at 5 (at worst by 0.08 eV, for Mg–La at 2.2 Å, or 4% of its energy of 2.11 eV), and the first at 4 (at worst by 0.12 eV, for Br–Zr at 2 Å, or 7.1% of its energy of -1.67 eV). At 24 test geometries of 12 pairs, a much finer grid, exact integrals on the same density, and dropping fewer nearly dependent functions each moved r²SCAN's repulsion by at most 0.004 eV, and at most 0.7%.", "lab_check": "This sort of pair hasn't been checked against measurements, which we have only for pairs of noble gases. Pairs of noble gases missed our check against 26 curves of 14 pairs, which were fitted to the scattering of fast beams between 1954 and 1974, and mostly come from one review (Leonas, Sov. Phys. Usp. 15, 266 (1973)). At the middles of those curves, from 0.4 to 78 eV, r²SCAN's closest approach is off by a mean 5.4% (the mark was 5%, the signed mean is +3.7% and the worst 13%), CCSD(T)'s by 5.4% and the ZBL formula's by 9.7%. In its changes between pairs, of a mean 0.61 Å, r²SCAN is off by 21% (the mark was a third), with the right sign in 219 of the 222 over 0.1 Å.", "doubts": ["CCSD(T) puts the free La atom's configuration that is lowest in r²SCAN 0.4 eV over another. So the two methods' curves end in unlike atoms, and r²SCAN's last few eV are less sure, as are the formulas' errors against them.", "Some of these results are doubtful; see the notes after them."], "free_atoms_in_r²SCAN": {"Cd": {"spin": 0, "highest_filled_level_eV": -5.84}, "La": {"spin": 3, "highest_filled_level_eV": -2.94, "spin_in_other_methods": {"LDA": 1, "PBE0": 1, "ωB97M-V": 1, "MP2": 1, "CCSD(T)": 1}}}, "energies_eV": [{"distance_Å": 0.35, "r²SCAN": 9736.1, "LDA": 9711.3, "PBE0": 9731.3, "ωB97M-V": 9736.7, "Hartree–Fock": 9750.8, "ZBL": 10301.3, "Kr–C": 9427.2, "Molière": 10707.2}, {"distance_Å": 0.4, "r²SCAN": 6795.6, "LDA": 6773.9, "PBE0": 6792.8, "ωB97M-V": 6797.2, "Hartree–Fock": 6815.2, "ZBL": 7093.5, "Kr–C": 6440.7, "Molière": 7651.4}, {"distance_Å": 0.45, "r²SCAN": 4878.2, "LDA": 4858.1, "PBE0": 4876.0, "ωB97M-V": 4880.2, "Hartree–Fock": 4900.6, "MP2": 4892.5, "CCSD(T)": 4894.8, "ZBL": 5022.9, "Kr–C": 4519.0, "Molière": 5583.9}, {"distance_Å": 0.5, "r²SCAN": 3586.2, "LDA": 3568.7, "PBE0": 3585.0, "ωB97M-V": 3588.5, "Hartree–Fock": 3609.5, "MP2": 3599.5, "CCSD(T)": 3602.6, "ZBL": 3638.1, "Kr–C": 3241.5, "Molière": 4138.6}, {"distance_Å": 0.6, "r²SCAN": 1985.3, "LDA": 1971.4, "PBE0": 1985.7, "ωB97M-V": 1989.1, "Hartree–Fock": 2010.2, "MP2": 1996.0, "CCSD(T)": 2000.1, "ZBL": 2011.6, "Kr–C": 1757.7, "Molière": 2349.3}, {"distance_Å": 0.7, "r²SCAN": 1163.7, "LDA": 1152.4, "PBE0": 1164.3, "ωB97M-V": 1167.0, "Hartree–Fock": 1185.2, "MP2": 1170.4, "CCSD(T)": 1175.5, "ZBL": 1172.4, "Kr–C": 1005.1, "Molière": 1375.0}, {"distance_Å": 0.8, "r²SCAN": 727.2, "LDA": 718.1, "PBE0": 727.5, "ωB97M-V": 729.7, "Hartree–Fock": 744.7, "MP2": 734.1, "CCSD(T)": 736.7, "ZBL": 710.7, "Kr–C": 597.2, "Molière": 822.1}, {"distance_Å": 0.9, "r²SCAN": 455.3, "LDA": 448.7, "PBE0": 455.4, "ωB97M-V": 457.1, "Hartree–Fock": 468.0, "MP2": 460.4, "CCSD(T)": 462.3, "ZBL": 444.5, "Kr–C": 364.8, "Molière": 499.5}, {"distance_Å": 1.0, "r²SCAN": 285.5, "LDA": 280.4, "PBE0": 285.7, "ωB97M-V": 286.9, "Hartree–Fock": 295.6, "MP2": 288.9, "CCSD(T)": 290.6, "ZBL": 285.3, "Kr–C": 227.5, "Molière": 307.3}, {"distance_Å": 1.1, "r²SCAN": 182.1, "LDA": 178.2, "PBE0": 182.5, "ωB97M-V": 183.3, "Hartree–Fock": 190.4, "MP2": 184.5, "CCSD(T)": 185.9, "ZBL": 187.4, "Kr–C": 144.0, "Molière": 191.0}, {"distance_Å": 1.2, "r²SCAN": 119.1, "LDA": 116.0, "PBE0": 119.6, "ωB97M-V": 120.2, "Hartree–Fock": 126.0, "MP2": 120.9, "CCSD(T)": 122.1, "ZBL": 125.6, "Kr–C": 92.23, "Molière": 119.7}, {"distance_Å": 1.3, "r²SCAN": 79.94, "LDA": 77.35, "PBE0": 80.42, "ωB97M-V": 80.81, "Hartree–Fock": 85.69, "MP2": 81.15, "CCSD(T)": 82.26, "ZBL": 85.76, "Kr–C": 59.62, "Molière": 75.52}, {"distance_Å": 1.4, "r²SCAN": 54.72, "LDA": 52.5, "PBE0": 55.17, "ωB97M-V": 55.47, "Hartree–Fock": 59.4, "MP2": 55.53, "CCSD(T)": 56.58, "ZBL": 59.56, "Kr–C": 38.82, "Molière": 47.94}, {"distance_Å": 1.5, "r²SCAN": 37.98, "LDA": 36.06, "PBE0": 38.39, "ωB97M-V": 38.64, "Hartree–Fock": 41.9, "MP2": 38.5, "CCSD(T)": 39.49, "ZBL": 42.0, "Kr–C": 25.43, "Molière": 30.58}, {"distance_Å": 1.6, "r²SCAN": 26.49, "LDA": 24.95, "PBE0": 26.87, "ωB97M-V": 27.19, "Hartree–Fock": 29.99, "MP2": 26.93, "CCSD(T)": 27.85, "ZBL": 30.03, "Kr–C": 16.74, "Molière": 19.6}, {"distance_Å": 1.8, "r²SCAN": 13.09, "LDA": 11.9, "PBE0": 13.42, "ωB97M-V": 13.7, "Hartree–Fock": 15.94, "MP2": 13.47, "CCSD(T)": 14.17, "ZBL": 15.91, "Kr–C": 7.346, "Molière": 8.142}, {"distance_Å": 2.0, "r²SCAN": 6.406, "LDA": 5.396, "PBE0": 6.676, "ωB97M-V": 6.945, "Hartree–Fock": 8.755, "MP2": 6.863, "CCSD(T)": 7.402, "ZBL": 8.767, "Kr–C": 3.266, "Molière": 3.424}, {"distance_Å": 2.2, "r²SCAN": 2.936, "LDA": 2.109, "PBE0": 3.112, "ωB97M-V": 3.382, "Hartree–Fock": 4.78, "MP2": 3.216, "CCSD(T)": 3.606, "ZBL": 4.976, "Kr–C": 1.467, "Molière": 1.455}, {"distance_Å": 2.4, "r²SCAN": 1.114, "LDA": 0.463, "PBE0": 1.231, "ωB97M-V": 1.497, "Hartree–Fock": 2.552, "MP2": 1.375, "CCSD(T)": 1.667, "ZBL": 2.888, "Kr–C": 0.664, "Molière": 0.623}, {"distance_Å": 2.6, "r²SCAN": 0.177, "LDA": -0.312, "PBE0": 0.269, "ωB97M-V": 0.532, "Hartree–Fock": 1.31, "MP2": 0.463, "CCSD(T)": 0.67, "ZBL": 1.704, "Kr–C": 0.303, "Molière": 0.269}, {"distance_Å": 2.8, "r²SCAN": -0.271, "LDA": -0.615, "PBE0": -0.182, "ωB97M-V": 0.084, "Hartree–Fock": 0.646, "MP2": 0.061, "CCSD(T)": 0.201, "ZBL": 1.018, "Kr–C": 0.139, "Molière": 0.117}, {"distance_Å": 3.0, "r²SCAN": -0.448, "LDA": -0.669, "PBE0": -0.356, "ωB97M-V": -0.081, "Hartree–Fock": 0.318, "MP2": -0.076, "CCSD(T)": 0.023, "ZBL": 0.614, "Kr–C": 0.064, "Molière": 0.051}], "closest_approach": {"about": "The turning point of a head-on collision with that energy in the centre-of-mass frame, by interpolating each method's energies.", "values": [{"energy_eV": 1, "distance_Å": {"r²SCAN": 2.418, "LDA": 2.317, "PBE0": 2.437, "ωB97M-V": 2.485, "Hartree–Fock": 2.677, "MP2": 2.465, "CCSD(T)": 2.517, "ZBL": 2.807, "Kr–C": 2.296, "Molière": 2.288}, "formulas'_errors_in_%_of_r²SCAN's_distance": {"ZBL": 16.1, "Kr–C": -5.0, "Molière": -5.4}, "of_the_methods_but_Hartree–Fock": {"spread_in_%_of_r²SCAN's_distance": 8.3, "against_ZBL": "all stop the atoms closer together"}}, {"energy_eV": 3, "distance_Å": {"r²SCAN": 2.195, "LDA": 2.131, "PBE0": 2.209, "ωB97M-V": 2.231, "Hartree–Fock": 2.349, "MP2": 2.217, "CCSD(T)": 2.25, "ZBL": 2.386, "Kr–C": 2.021, "Molière": 2.031}, "formulas'_errors_in_%_of_r²SCAN's_distance": {"ZBL": 8.7, "Kr–C": -7.9, "Molière": -7.5}, "of_the_methods_but_Hartree–Fock": {"spread_in_%_of_r²SCAN's_distance": 5.4, "against_ZBL": "all stop the atoms closer together"}}, {"energy_eV": 10, "distance_Å": {"r²SCAN": 1.876, "LDA": 1.846, "PBE0": 1.885, "ωB97M-V": 1.893, "Hartree–Fock": 1.956, "MP2": 1.889, "CCSD(T)": 1.908, "ZBL": 1.955, "Kr–C": 1.725, "Molière": 1.753}, "formulas'_errors_in_%_of_r²SCAN's_distance": {"ZBL": 4.2, "Kr–C": -8.1, "Molière": -6.6}, "of_the_methods_but_Hartree–Fock": {"spread_in_%_of_r²SCAN's_distance": 3.3, "against_ZBL": "all stop the atoms closer together"}}, {"energy_eV": 30, "distance_Å": {"r²SCAN": 1.565, "LDA": 1.55, "PBE0": 1.569, "ωB97M-V": 1.572, "Hartree–Fock": 1.6, "MP2": 1.57, "CCSD(T)": 1.579, "ZBL": 1.6, "Kr–C": 1.461, "Molière": 1.504}, "formulas'_errors_in_%_of_r²SCAN's_distance": {"ZBL": 2.2, "Kr–C": -6.7, "Molière": -3.9}, "of_the_methods_but_Hartree–Fock": {"spread_in_%_of_r²SCAN's_distance": 1.8, "against_ZBL": "all stop the atoms closer together"}}, {"energy_eV": 100, "distance_Å": {"r²SCAN": 1.243, "LDA": 1.236, "PBE0": 1.244, "ωB97M-V": 1.246, "Hartree–Fock": 1.259, "MP2": 1.247, "CCSD(T)": 1.25, "ZBL": 1.259, "Kr–C": 1.182, "Molière": 1.239}, "formulas'_errors_in_%_of_r²SCAN's_distance": {"ZBL": 1.3, "Kr–C": -4.9, "Molière": -0.4}, "of_the_methods_but_Hartree–Fock": {"spread_in_%_of_r²SCAN's_distance": 1.1, "against_ZBL": "all stop the atoms closer together"}}, {"energy_eV": 300, "distance_Å": {"r²SCAN": 0.989, "LDA": 0.985, "PBE0": 0.989, "ωB97M-V": 0.99, "Hartree–Fock": 0.997, "MP2": 0.992, "CCSD(T)": 0.993, "ZBL": 0.988, "Kr–C": 0.941, "Molière": 1.005}, "formulas'_errors_in_%_of_r²SCAN's_distance": {"ZBL": -0.1, "Kr–C": -4.9, "Molière": 1.6}, "of_the_methods_but_Hartree–Fock": {"spread_in_%_of_r²SCAN's_distance": 0.8, "against_ZBL": "they disagree on the sign"}}, {"energy_eV": 1000, "distance_Å": {"r²SCAN": 0.731, "LDA": 0.729, "PBE0": 0.731, "ωB97M-V": 0.732, "Hartree–Fock": 0.736, "MP2": 0.733, "CCSD(T)": 0.734, "ZBL": 0.731, "Kr–C": 0.701, "Molière": 0.762}, "formulas'_errors_in_%_of_r²SCAN's_distance": {"ZBL": 0.0, "Kr–C": -4.2, "Molière": 4.1}, "of_the_methods_but_Hartree–Fock": {"spread_in_%_of_r²SCAN's_distance": 0.6, "against_ZBL": "they disagree on the sign"}}, {"energy_eV": 3000, "distance_Å": {"r²SCAN": 0.529, "LDA": 0.528, "PBE0": 0.529, "ωB97M-V": 0.529, "Hartree–Fock": 0.531, "MP2": 0.53, "CCSD(T)": 0.53, "ZBL": 0.531, "Kr–C": 0.512, "Molière": 0.556}, "formulas'_errors_in_%_of_r²SCAN's_distance": {"ZBL": 0.4, "Kr–C": -3.3, "Molière": 5.0}, "of_the_methods_but_Hartree–Fock": {"spread_in_%_of_r²SCAN's_distance": 0.3, "against_ZBL": "all stop the atoms closer together"}}]}, "momentum_transfer_cross_section": {"about": "The classical scattering integral of 1 − cos θ over the impact area, at that energy in the centre-of-mass frame, by our own quadrature. A calculated curve counts only where it's positive, so the pair's attraction is left out. The nuclear stopping is the energy that the moving atom loses to one at rest, integrated over the impact area, and so is that area times half its loss in a head-on collision. It's for the elements' mean masses, and leaves out electronic stopping.", "values": [{"energy_eV": 100, "area_Å²": {"r²SCAN": 5.59, "LDA": 5.52, "PBE0": 5.61, "ωB97M-V": 5.61, "Hartree–Fock": 5.75, "MP2": 5.62, "CCSD(T)": 5.65, "ZBL": 5.74, "Kr–C": 4.98, "Molière": 5.41}, "formulas'_errors_in_%_of_r²SCAN's_area": {"ZBL": 2.6, "Kr–C": -10.9, "Molière": -3.3}, "nuclear_stopping": {"Cd on La": {"energy_in_the_laboratory_eV": 181, "eV_Å²": {"r²SCAN": 500.0, "ZBL": 513.0}}, "La on Cd": {"energy_in_the_laboratory_eV": 224, "eV_Å²": {"r²SCAN": 618.0, "ZBL": 634.0}}}}, {"energy_eV": 300, "area_Å²": {"r²SCAN": 3.57, "LDA": 3.54, "PBE0": 3.58, "ωB97M-V": 3.58, "Hartree–Fock": 3.63, "MP2": 3.59, "CCSD(T)": 3.6, "ZBL": 3.6, "Kr–C": 3.25, "Molière": 3.65}, "formulas'_errors_in_%_of_r²SCAN's_area": {"ZBL": 0.9, "Kr–C": -9.1, "Molière": 2.2}, "nuclear_stopping": {"Cd on La": {"energy_in_the_laboratory_eV": 543, "eV_Å²": {"r²SCAN": 959.0, "ZBL": 967.0}}, "La on Cd": {"energy_in_the_laboratory_eV": 671, "eV_Å²": {"r²SCAN": 1180.0, "ZBL": 1190.0}}}}, {"energy_eV": 1000, "area_Å²": {"r²SCAN": 2.06, "LDA": 2.04, "PBE0": 2.06, "ωB97M-V": 2.06, "Hartree–Fock": 2.08, "MP2": 2.07, "CCSD(T)": 2.07, "ZBL": 2.03, "Kr–C": 1.87, "Molière": 2.18}, "formulas'_errors_in_%_of_r²SCAN's_area": {"ZBL": -1.2, "Kr–C": -9.3, "Molière": 6.0}, "nuclear_stopping": {"Cd on La": {"energy_in_the_laboratory_eV": 1809, "eV_Å²": {"r²SCAN": 1840.0, "ZBL": 1820.0}}, "La on Cd": {"energy_in_the_laboratory_eV": 2236, "eV_Å²": {"r²SCAN": 2270.0, "ZBL": 2250.0}}}}, {"energy_eV": 3000, "area_Å²": {"r²SCAN": 1.11, "LDA": 1.11, "PBE0": 1.11, "ωB97M-V": 1.11, "Hartree–Fock": 1.12, "MP2": 1.11, "CCSD(T)": 1.12, "ZBL": 1.12, "Kr–C": 1.03, "Molière": 1.23}, "formulas'_errors_in_%_of_r²SCAN's_area": {"ZBL": 0.4, "Kr–C": -7.0, "Molière": 10.3}, "nuclear_stopping": {"Cd on La": {"energy_in_the_laboratory_eV": 5428, "eV_Å²": {"r²SCAN": 2980.0, "ZBL": 2990.0}}, "La on Cd": {"energy_in_the_laboratory_eV": 6707, "eV_Å²": {"r²SCAN": 3680.0, "ZBL": 3700.0}}}}]}, "electronic_states": {"about": "In r²SCAN. The screening is the energy as a share of the bare nuclei's repulsion. The spin is the excess of electrons with one spin over those with the other, or 2S. Where S² is well over S(S + 1), the determinant mixes several spin states, and its spin needn't be the true ground state's. Other methods' spins are given where their lowest configuration's differs. A dipole is positive if the second atom's end is. The next configuration's energy is over the lowest's, and is given only where one that was run lies within 1 eV. It has to differ in its numbers of σ, π, δ or φ electrons, or of doubly filled orbitals.", "values": [{"distance_Å": 0.35, "screening": 0.0865, "electrons": "39 σ, 42 π, 20 δ, 4 φ", "spin": 3, "S²": 3.76, "highest_filled_level_eV": -2.89, "dipole_D": 0.1, "spin_in_other_methods": {"LDA": 1}, "next_configuration_eV": 0.25, "starts_tried": 17}, {"distance_Å": 0.4, "screening": 0.069, "electrons": "38 σ, 43 π, 20 δ, 4 φ", "spin": 1, "S²": 0.76, "highest_filled_level_eV": -3.69, "dipole_D": 3.59, "starts_tried": 12}, {"distance_Å": 0.45, "screening": 0.0557, "electrons": "38 σ, 43 π, 20 δ, 4 φ", "spin": 1, "S²": 0.76, "highest_filled_level_eV": -6.17, "dipole_D": 1.28, "next_configuration_eV": 0.38, "starts_tried": 9}, {"distance_Å": 0.5, "screening": 0.0455, "electrons": "38 σ, 43 π, 20 δ, 4 φ", "spin": 1, "S²": 0.76, "highest_filled_level_eV": -6.56, "dipole_D": 0.47, "next_configuration_eV": 0.37, "starts_tried": 10}, {"distance_Å": 0.6, "screening": 0.0302, "electrons": "39 σ, 44 π, 20 δ, 2 φ", "spin": 1, "S²": 1.82, "highest_filled_level_eV": -5.37, "dipole_D": -0.24, "spin_in_other_methods": {"LDA": 3, "PBE0": 3, "ωB97M-V": 3, "Hartree–Fock": 3, "MP2": 3, "CCSD(T)": 3}, "next_configuration_eV": 0.76, "starts_tried": 27}, {"distance_Å": 0.7, "screening": 0.0207, "electrons": "40 σ, 45 π, 20 δ", "spin": 1, "S²": 0.76, "highest_filled_level_eV": -3.93, "dipole_D": 1.93, "spin_in_other_methods": {"Hartree–Fock": 3}, "next_configuration_eV": 0.48, "starts_tried": 27}, {"distance_Å": 0.8, "screening": 0.0148, "electrons": "42 σ, 45 π, 18 δ", "spin": 3, "S²": 3.76, "highest_filled_level_eV": -3.41, "dipole_D": -1.58, "next_configuration_eV": 0.37, "starts_tried": 30}, {"distance_Å": 0.9, "screening": 0.0104, "electrons": "43 σ, 45 π, 17 δ", "spin": 3, "S²": 3.76, "highest_filled_level_eV": -2.75, "dipole_D": 0.3, "next_configuration_eV": 0.11, "starts_tried": 27}, {"distance_Å": 1.0, "screening": 0.00725, "electrons": "43 σ, 46 π, 16 δ", "spin": 1, "S²": 1.77, "highest_filled_level_eV": -2.61, "dipole_D": 2.27, "spin_in_other_methods": {"LDA": 3, "PBE0": 3, "ωB97M-V": 3, "Hartree–Fock": 3, "MP2": 3, "CCSD(T)": 3}, "next_configuration_eV": 0.1, "starts_tried": 18}, {"distance_Å": 1.1, "screening": 0.00508, "electrons": "42 σ, 47 π, 16 δ", "spin": 1, "S²": 0.76, "highest_filled_level_eV": -2.68, "dipole_D": 3.8, "next_configuration_eV": 0.41, "starts_tried": 15}, {"distance_Å": 1.2, "screening": 0.00363, "electrons": "42 σ, 47 π, 16 δ", "spin": 1, "S²": 0.76, "highest_filled_level_eV": -2.85, "dipole_D": 5.22, "next_configuration_eV": 0.57, "starts_tried": 14}, {"distance_Å": 1.3, "screening": 0.00264, "electrons": "42 σ, 47 π, 16 δ", "spin": 1, "S²": 0.76, "highest_filled_level_eV": -2.92, "dipole_D": 6.21, "spin_in_other_methods": {"Hartree–Fock": 3}, "next_configuration_eV": 0.45, "starts_tried": 15}, {"distance_Å": 1.4, "screening": 0.00194, "electrons": "42 σ, 47 π, 16 δ", "spin": 1, "S²": 0.77, "highest_filled_level_eV": -2.94, "dipole_D": 6.81, "spin_in_other_methods": {"Hartree–Fock": 3}, "next_configuration_eV": 0.2, "starts_tried": 17}, {"distance_Å": 1.5, "screening": 0.00145, "electrons": "42 σ, 46 π, 17 δ", "spin": 3, "S²": 3.78, "highest_filled_level_eV": -2.71, "dipole_D": 6.37, "spin_in_other_methods": {"LDA": 1, "ωB97M-V": 1, "MP2": 1, "CCSD(T)": 1}, "next_configuration_eV": 0.02, "starts_tried": 19}, {"distance_Å": 1.6, "screening": 0.00108, "electrons": "42 σ, 46 π, 17 δ", "spin": 3, "S²": 3.77, "highest_filled_level_eV": -2.89, "dipole_D": 6.2, "spin_in_other_methods": {"LDA": 1, "ωB97M-V": 1, "MP2": 1, "CCSD(T)": 1}, "next_configuration_eV": 0.14, "starts_tried": 19}, {"distance_Å": 1.8, "screening": 0.000598, "electrons": "42 σ, 46 π, 17 δ", "spin": 3, "S²": 3.77, "highest_filled_level_eV": -3.01, "dipole_D": 5.4, "spin_in_other_methods": {"ωB97M-V": 1, "MP2": 1, "CCSD(T)": 1}, "next_configuration_eV": 0.19, "starts_tried": 23}, {"distance_Å": 2.0, "screening": 0.000325, "electrons": "43 σ, 46 π, 16 δ", "spin": 3, "S²": 3.76, "highest_filled_level_eV": -3.07, "dipole_D": 4.24, "spin_in_other_methods": {"MP2": 1, "CCSD(T)": 1}, "next_configuration_eV": 0.11, "starts_tried": 23}, {"distance_Å": 2.2, "screening": 0.000164, "electrons": "43 σ, 46 π, 16 δ", "spin": 3, "S²": 3.76, "highest_filled_level_eV": -3.13, "dipole_D": 3.29, "next_configuration_eV": 0.21, "starts_tried": 22}, {"distance_Å": 2.4, "screening": 6.79e-05, "electrons": "43 σ, 46 π, 16 δ", "spin": 3, "S²": 3.76, "highest_filled_level_eV": -3.18, "dipole_D": 2.36, "next_configuration_eV": 0.29, "starts_tried": 24}, {"distance_Å": 2.6, "screening": 1.17e-05, "electrons": "43 σ, 46 π, 16 δ", "spin": 3, "S²": 3.76, "highest_filled_level_eV": -3.26, "dipole_D": 1.35, "next_configuration_eV": 0.37, "starts_tried": 25}, {"distance_Å": 2.8, "screening": -1.93e-05, "electrons": "43 σ, 46 π, 16 δ", "spin": 3, "S²": 3.76, "highest_filled_level_eV": -3.29, "dipole_D": 1.24, "next_configuration_eV": 0.27, "starts_tried": 22}, {"distance_Å": 3.0, "screening": -3.41e-05, "electrons": "43 σ, 46 π, 16 δ", "spin": 3, "S²": 3.76, "highest_filled_level_eV": -3.33, "dipole_D": 1.26, "next_configuration_eV": 0.17, "starts_tried": 21}]}, "convergence_with_the_basis": [{"distance_Å": 0.5, "r²SCAN_eV": {"double_zeta": 3644.9, "triple_zeta": 3586.2, "quadruple_zeta": 3557.1}, "triple_over_quadruple_in_%": 0.8}, {"distance_Å": 1.0, "r²SCAN_eV": {"double_zeta": 292.6, "triple_zeta": 285.5, "quadruple_zeta": 284.0}, "triple_over_quadruple_in_%": 0.5}, {"distance_Å": 1.6, "r²SCAN_eV": {"double_zeta": 27.03, "triple_zeta": 26.49, "quadruple_zeta": 26.24}, "triple_over_quadruple_in_%": 0.9}, {"distance_Å": 2.2, "r²SCAN_eV": {"double_zeta": 3.006, "triple_zeta": 2.936, "quadruple_zeta": 2.911}, "triple_over_quadruple_in_%": 0.8}], "against_VASP": {"about": "How close VASP's PAW files can come. These are other runs than those above: r²SCAN without spin and with Fermi smearing of 0.3 eV, for the pair and its atoms, so that both codes treat spin and occupations alike. The values are free energies. VASP had its PBE-made files, a cubic box of 11 Å and the stated cutoff. Its error is against PySCF with all electrons, and includes those of its frozen cores, its overlapping spheres, its cutoff and its box, and that of PySCF's basis. The box's reached 3.5% in tests with Cs, at 3 eV. VASP's error is given as a percentage only where the all-electron repulsion is over 3 eV. A null is a run that didn't converge or finish, as VASP's may not where its spheres overlap far.", "values": [{"distance_Å": 1.1, "all_electrons_eV": 182.0, "VASP_eV": {"Cd and La_s at 400 eV": 224.3, "Cd and La at 400 eV": 166.9, "Cd_sv_GW and La_GW at 900 eV": 179.9}, "error_in_%": {"Cd and La_s at 400 eV": 23.3, "Cd and La at 400 eV": -8.3, "Cd_sv_GW and La_GW at 900 eV": -1.2}}, {"distance_Å": 1.2, "all_electrons_eV": 119.0, "VASP_eV": {"Cd and La_s at 400 eV": 165.2, "Cd and La at 400 eV": 119.5, "Cd_sv_GW and La_GW at 900 eV": 120.5}, "error_in_%": {"Cd and La_s at 400 eV": 38.8, "Cd and La at 400 eV": 0.4, "Cd_sv_GW and La_GW at 900 eV": 1.2}}, {"distance_Å": 1.3, "all_electrons_eV": 79.81, "VASP_eV": {"Cd and La_s at 400 eV": 120.9, "Cd and La at 400 eV": 85.98, "Cd_sv_GW and La_GW at 900 eV": 81.18}, "error_in_%": {"Cd and La_s at 400 eV": 51.5, "Cd and La at 400 eV": 7.7, "Cd_sv_GW and La_GW at 900 eV": 1.7}}, {"distance_Å": 1.4, "all_electrons_eV": 54.55, "VASP_eV": {"Cd and La_s at 400 eV": 87.36, "Cd and La at 400 eV": 60.96, "Cd_sv_GW and La_GW at 900 eV": 55.31}, "error_in_%": {"Cd and La_s at 400 eV": 60.2, "Cd and La at 400 eV": 11.8, "Cd_sv_GW and La_GW at 900 eV": 1.4}}, {"distance_Å": 1.5, "all_electrons_eV": 37.75, "VASP_eV": {"Cd and La_s at 400 eV": 61.92, "Cd and La at 400 eV": 42.39, "Cd_sv_GW and La_GW at 900 eV": 38.05}, "error_in_%": {"Cd and La_s at 400 eV": 64.0, "Cd and La at 400 eV": 12.3, "Cd_sv_GW and La_GW at 900 eV": 0.8}}, {"distance_Å": 1.6, "all_electrons_eV": 26.32, "VASP_eV": {"Cd and La_s at 400 eV": 42.5, "Cd and La at 400 eV": 29.19, "Cd_sv_GW and La_GW at 900 eV": 26.36}, "error_in_%": {"Cd and La_s at 400 eV": 61.4, "Cd and La at 400 eV": 10.9, "Cd_sv_GW and La_GW at 900 eV": 0.1}}, {"distance_Å": 1.8, "all_electrons_eV": 12.9, "VASP_eV": {"Cd and La_s at 400 eV": 18.16, "Cd and La at 400 eV": 13.84, "Cd_sv_GW and La_GW at 900 eV": 12.82}, "error_in_%": {"Cd and La_s at 400 eV": 40.7, "Cd and La at 400 eV": 7.3, "Cd_sv_GW and La_GW at 900 eV": -0.7}}, {"distance_Å": 2.0, "all_electrons_eV": 6.265, "VASP_eV": {"Cd and La_s at 400 eV": 7.327, "Cd and La at 400 eV": 6.587, "Cd_sv_GW and La_GW at 900 eV": 6.232}, "error_in_%": {"Cd and La_s at 400 eV": 16.9, "Cd and La at 400 eV": 5.1, "Cd_sv_GW and La_GW at 900 eV": -0.5}}, {"distance_Å": 2.2, "all_electrons_eV": 2.884, "VASP_eV": {"Cd and La_s at 400 eV": 3.055, "Cd and La at 400 eV": 3.017, "Cd_sv_GW and La_GW at 900 eV": 2.893}}, {"distance_Å": 2.4, "all_electrons_eV": 1.131, "VASP_eV": {"Cd and La_s at 400 eV": 1.215, "Cd and La at 400 eV": 1.203, "Cd_sv_GW and La_GW at 900 eV": 1.161}}]}, "notes_on_the_results": {"doubts": ["At 2.2 Å a coupled-cluster amplitude is over 0.25, so one determinant describes the pair poorly, and MP2 and CCSD(T) are less sure there."]}, "run_times": ["a free atom's levels in PySCF, in r²SCAN and then Hartree–Fock, to choose its frozen core, 2 runs (1 atoms): 3 to 38 s each on 16 vCPUs (AMD EPYC).", "all-electron runs of a free atom in PySCF: a search of its configurations in r²SCAN, and then LDA, PBE0, ωB97M-V, Hartree–Fock, MP2 and CCSD(T), 2 runs (1 atoms): 19 to 1,109 s each on 16 vCPUs (Intel Xeon).", "all-electron runs of the pair at each distance in PySCF: a search of its configurations in r²SCAN, and then LDA, PBE0, ωB97M-V, Hartree–Fock, MP2 and CCSD(T) (2 atoms): 10,708 s on 32 vCPUs (Intel Xeon).", "a search of the pair's configurations, in all-electron Hartree–Fock in PySCF (2 atoms): 8,278 s on 32 vCPUs (AMD EPYC).", "all-electron runs of a free atom in PySCF, from each high-spin filling of its s and d orbitals: r²SCAN, LDA, PBE0, ωB97M-V, Hartree–Fock, MP2 and CCSD(T) (1 atoms): 570 s on 16 vCPUs (AMD EPYC).", "all-electron r²SCAN single points without spin in PySCF, of the pair and its atoms (2 atoms): 180 s on 16 vCPUs (AMD EPYC)."]}